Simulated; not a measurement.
{"formula": "BaNd2FeS5", "space_group": "I4/mcm", "property": "dielectric response", "method": {"name": "r²SCAN+U (U = 2.5 eV on Fe) finite displacements for the vibrations and the Born charges, by forces and Berry phases, and PBEsol+U (U = 3.5 eV on Fe) perturbation theory for the electronic permittivity, at 0 K, in its magnetic order and averaged over that order's domains", "program": "our DFT code", "known_error": "In our tests on magnetic insulators, nearly all with a U, PBEsol's electronic permittivity on its own structures was typically 17% above the measured one (17 crystals, whose mean errors ran from 5 to 40%), and in CrN, where it stood in as it does here, both permittivities were about 35% above those of one measured film, but no tested crystal had 4f in the core."}, "notes": ["The indices and the reflectance, at normal incidence, hold well below the gap and above the vibrations, and the polarisability is by Clausius and Mossotti's relation. A single permittivity is a mean over directions, and the single index and the reflectance follow from the mean electronic permittivity. The principal indices are listed lowest first, and the birefringence is their spread.", "Tensors have x along a and y in the plane of a and b.", "The listed frequencies are harmonic, at Γ and transverse, with each degenerate set given once, and a negative one is imaginary. Stability away from Γ wasn't calculated.", "The remaining notes are on the crystal's structure and ground state.", "Nd is calculated as trivalent, with its 4f electrons held in the core, so their moment and levels are left out. Its PAW file is pslibrary's, regenerated with an added f projector that was set by agreement with VASP.", "r²SCAN can choose the wrong magnetic order, or give one to a crystal that really has none."], "caution": "Some of these results are doubtful; see the notes after them.", "structure": {"cell": {"a": 7.89, "c": 13.5}, "sites": [["Ba", "4a", 0, 0, 0.25], ["Nd", "8h", 0.1619, 0.6619, 0], ["Fe", "4b", 0, 0.5, 0.25], ["S", "4c", 0, 0, 0], ["S", "16l", 0.1484, 0.6484, 0.3643]], "relaxed_in": "r²SCAN", "starting_structure": "a calculated one from the Materials Project"}, "values": {"static_permittivity": null, "electronic_permittivity": 9.28, "ionic_permittivity": null, "refractive_index": 3.05, "principal_refractive_indices": [2.783, 2.783, 3.512], "birefringence": 0.728, "reflectance_below_the_gap": 0.256, "electronic_polarisability_Å3_per_formula_unit": 37.5, "static_permittivity_tensor": null, "electronic_permittivity_tensor": [[7.75, 0, 0], [0, 7.75, 0], [0, 0, 12.3]], "born_charges_e": [{"site": "Ba1", "mean": 2.88, "tensor": [[2.92, 0, 0], [0, 2.92, 0], [0, 0, 2.78]]}, {"site": "Ba2", "mean": 2.79, "tensor": [[2.66, 0, 0], [0, 2.66, 0], [0, 0, 3.07]]}, {"site": "Nd", "mean": 4.72, "tensor": [[4.4, 0.33, -0.09], [0.33, 4.4, 0.09], [-0.16, 0.16, 5.37]]}, {"site": "Fe", "mean": 4.12, "tensor": [[1.31, 0, 0], [0, 1.68, 0], [0, 0, 9.38]]}, {"site": "S1", "mean": -2.86, "tensor": [[-3.31, 0.41, 0], [-0.41, -3.31, 0], [0, 0, -1.98]]}, {"site": "S2", "mean": -3.38, "tensor": [[-2.51, 0.33, 0.39], [0.22, -2.38, -0.19], [0.84, -0.52, -5.26]]}], "infrared_active_frequencies_cm-1": [-138, 59, 64, 72, 75, 77, 95, 118, 124, 133, 135, 148, 153, 159, 160, 177, 198, 213, 252, 325, 335, 364], "permittivity_that_each_adds": null, "other_optical_frequencies_cm-1": [77, 88, 93, 97, 123, 127, 150, 164, 188, 210, 211, 217, 363, 374, 376], "highest_polar_longitudinal_frequency_cm-1": 392}, "ground_state": {"method": "r²SCAN", "program": "our DFT code", "energy_above_hull_meV_per_atom": 17, "magnetic_order_without_4f_moments": "antiferromagnetic"}, "notes_on_the_results": {"notes": ["Those differ slightly, which adds to the error of any difference between the runs, and can by itself fail a check.", "In r²SCAN the gap is under 0.3 eV, so the crystal was relaxed again in r²SCAN+U, with a U of 2.5 eV on Fe. These results are for that crystal, and the structure that is given is the one from which it began. The new cell is 2.0% larger, with the space group I422, and its gap on the k-mesh is 1.61 eV. Any axes, sites and symmetries in these results are that group's.", "Perturbation theory here doesn't take r²SCAN with spin, so the electronic permittivity is PBEsol+U's, on the same structure. HSE06 gave no electronic permittivity. The response to a field didn't converge with the k-points of our usual mesh, and no finer one was run. So PBEsol stood in for HSE06, with a U of 3.5 eV on Fe. In our tests PBEsol+U's value was 8 to 34% above HSE06's in seven magnets, and 81% in one with a narrow gap, so it doesn't compare well with another crystal's in HSE06.", "The static permittivity is too unsure to count as a result. A vibration at Γ is imaginary, at 138i cm⁻¹, so in r²SCAN+U the crystal would distort, unless zero-point motion or heat holds it. The ions' response holds only at a minimum. Moving the atoms along the vibration at 138i cm⁻¹ would lower the space group to I4. From the electrons and the real vibrations alone, the static permittivity would be 22.2 in the plane of a and b and 29.4 along c, with a mean of 24.6. That leaves out a polar vibration that came out imaginary or at zero, so a real crystal's value may be far higher for a field along that vibration's dipole.", "The lowest optical vibration's kinetic energy is 62% S, 27% Fe and 10% Nd, and the highest one's 84% S and 16% Fe.", "In r²SCAN+U the crystal relaxed again into space group I422. So the given structure's own values may differ.", "A comparison in PBEsol, with a U of 3.5 eV on Fe, on the crystal relaxed again, gave no result. One of its runs stopped before its end. That relaxation, and any run in PBEsol with phonons or Berry phases, count in this record's times, but not in its values.", "The remaining notes are on the crystal's structure and ground state.", "Calculated moments can open a gap as narrow as this crystal's in one that is really a metal, as r²SCAN's do in TaSe₂, though a real gap may also be wider."]}, "run_times": {"this_property": ["Our DFT code, r²SCAN+U single point, 3 runs (36 atoms, 16 k-points, spin-polarised): 15 to 37 s each on 16 vCPUs, summing to 68 s.", "Our DFT code, r²SCAN+U search for the lowest filling of the orbitals, 2 runs (36 atoms, 4 k-points, spin-polarised, light settings): 13 to 22 min each on 4 vCPUs (Intel Xeon).", "Our DFT code, r²SCAN+U single point (36 atoms, 16 k-points, spin-polarised): 9.0 min on 16 vCPUs (Intel Xeon).", "Our DFT code, r²SCAN+U relaxation, 4 runs (36 atoms, spin-polarised): from 33 s (16 k-points, 2 steps) to 81 s (60 k-points, 2 steps) on 16 vCPUs, summing to 4.2 min.", "Our DFT code, r²SCAN+U single point with band energies, 3 runs (36 atoms, 60 k-points, spin-polarised): from 86 s (bands at 14 k-points) to 3.9 min (bands at 36 k-points) on 16 vCPUs (Intel Xeon), summing to 7.4 min.", "Our DFT code, r²SCAN+U finite-difference Γ-point phonons with their ground state (36 atoms, 16 k-points, spin-polarised): 4.3 h on 16 vCPUs (Intel Xeon).", "Our DFT code, r²SCAN+U single point with Berry-phase polarisation, 30 runs (36 atoms, 48 k-points, spin-polarised): 84 s to 10 min each on 16 vCPUs, summing to 2.9 h.", "Our DFT code, HSE06 single point (36 atoms, 8 k-points, spin-polarised): 65 min on 16 vCPUs (AMD EPYC).", "Our DFT code, HSE06 DFPT permittivity and Born charges with their ground state (36 atoms, 8 k-points, spin-polarised): 3.6 h on 32 vCPUs (Intel Xeon).", "Our DFT code, PBEsol+U single point, 2 runs (36 atoms, 16 k-points, spin-polarised): 4.7 to 20 min each on 4 vCPUs (Intel Xeon).", "Our DFT code, PBEsol+U single point, 2 runs (36 atoms, spin-polarised): 2.4 min (60 k-points) and 6.3 min (16 k-points) on 16 vCPUs (Intel Xeon).", "Our DFT code, PBEsol+U search for the lowest filling of the orbitals (36 atoms, 4 k-points, spin-polarised, light settings): 11 min on 4 vCPUs (Intel Xeon).", "Our DFT code, PBEsol+U single point with band energies, 4 runs (36 atoms, 60 k-points, spin-polarised): from 2.5 min (bands at 22 k-points) to 5.5 min (bands at 36 k-points) on 16 vCPUs (Intel Xeon), summing to 17 min.", "Our DFT code, PBEsol+U DFPT permittivity and Born charges with their ground state (36 atoms, 32 k-points, 144-point k-mesh for the field's response in a reduced basis, spin-polarised): 21 min on 32 vCPUs (Intel Xeon).", "Our DFT code, PBEsol+U relaxation, 2 runs (36 atoms, spin-polarised): 4.5 min (60 k-points, 2 steps) and 10 min (16 k-points, 11 steps) on 16 vCPUs (Intel Xeon).", "Our DFT code, PBEsol+U DFPT Γ-point phonons, permittivity and Born charges with their ground state, unfinished (36 atoms, 32 k-points, spin-polarised): 10 h on 16 vCPUs (Intel Xeon).", "Together these used 440 vCPU-hours."]}}